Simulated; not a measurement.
{"material": "amorphous SiO₂/largely crystalline HfO₂ with an oxide layer of 75% Ge and 25% Ce", "family": "dipole layers between amorphous silica and largely crystalline hafnia", "design": {"dopant": "Ge", "codopant": "Ce", "share": 25}, "added_cations_1e14_per_cm2": {"Ce": 1.81, "Ge": 5.44}, "method": "Learned potentials made this structure. NEP89 quenched the two films, and PET-MAD relaxed them, and then, with every mass set to 25 u, melted the middle of the stack at 5000 K, held it at 3200 K for 4.5 ps, cooled it to 1400 K in 9 ps and then to 100 K, and relaxed it. r²SCAN at 500 eV (PAW, Γ point, dipole correction) then relaxed it for up to 12 steps, towards 0.12 eV/Å. Atoms tagged 0 stayed where the potentials put them, and those tagged 2 moved as one body. The undoped stacks' and crystalline oxides' values were calculated beforehand in the DFT code, with the same PAW files. A threshold shift is the vacuum step of a blank, which is the same stack with a layer of HfO₂, less this stack's.", "check_against_measurements": "This method missed its check: for six elements, differences between mean shifts were 0.32 V off, where 0.25 was allowed and predicting no change gives 0.44. That supports a large change's direction, and not its size. The other quantities are unchecked. No measured shift was compared for Ce. No measured shift was compared for Ge.", "limits": "There is no silicon channel, gate metal or fixed charge, and the layer was put at the interface by hand. The potentials have no explicit long-range electrostatics. PET-MAD's energies favour large dipoles more than r²SCAN's do, so it probably exaggerates differences between layers. The slab's free faces can set its gap. The melt's height is fixed by an assumed volume for each oxide, which the added thickness mostly repeats.", "note": "This is one small glass. Its step scatters from glass to glass by 0.6 to 1.2 V, depending on the layer, so only the mean of many is a prediction. A state's shares are as the DFT code divides it among the atoms, and another division would give other shares.", "zero_of_the_shifts": "The blank only adds HfO₂ to HfO₂, which should shift nothing, yet its vacuum step lies 0.26 ± 0.05 V from that of the stack with no layer, for an unknown cause. So the zero of these shifts is unsure by about that much, and those from the blank were mostly more negative than the measured ones.", "threshold_shift_of_all_cells_V": {"mean": -0.281, "standard_error": 0.07, "cells": 121, "mean_from_the_stack_with_no_layer": -0.006}, "r2SCAN": {"vacuum_step_hafnia_less_silica_eV": -0.94, "slab_gap_eV": 1.285, "highest_filled_state_shares": {"Si": 0.0, "O": 0.94, "Hf": 0.06, "Ge": 0.0, "Ce": 0.0}, "lowest_empty_state_shares": {"Si": 0.0, "O": 0.03, "Hf": 0.0, "Ge": 0.0, "Ce": 0.97}, "threshold_shift_V": -1.142, "largest_force_left_eV_per_angstrom": 0.118, "dopants": {"Ce": {"effective_coordination_number": 4.18, "oxygen_bond_angstrom": 2.211, "share_of_its_oxygens_on_Si": 0.75, "share_of_its_oxygens_on_Hf": 0.25}, "Ge": {"effective_coordination_number": 4.09, "oxygen_bond_angstrom": 1.762, "share_of_its_oxygens_on_Si": 0.24, "share_of_its_oxygens_on_Hf": 0.67}}, "Si_O_Si_bridges": 38, "oxygens_on_one_Si": 20, "O_O_bonds": 0}, "structure_from_the_learned_potentials": {"cell_angstrom": [10.5, 10.5, 29.0], "elements": "Si Si Si O O Si O Si O O O O O Si O Si O Si O O O Si O O Si O O O O O Si Si Si O Si Si O Si O O O O Si O Si O O O O O Si Si O O O Si Si O O O Si O O Si O O O O O O O O Hf O O O Hf O O O O O O O O O O O Hf Hf O O O O Hf O Hf Hf Hf Hf Hf O O O O Hf O Hf O Hf Hf O O O O Hf O O Hf O Hf Hf Hf O O Hf Hf O Hf Hf O O O O Hf O O O O O O O O O O O Ge O O O O Ge Ge O O O O O O O Ce O O Ge Ce Ge Ge O", "tags": "100000100111101010100010000011111100110000011010001111111110111101101000122212212212222111111221112121211212122211211122211221112212212111221221111111111111111111111111", "positions_angstrom": [[4.121, 7.001, 16.735], [4.351, 6.326, 8.729], [2.448, 8.462, 7.88], [2.838, 4.144, 6.04], [7.627, 9.33, 5.182], [5.653, 1.527, 7.629], [5.102, 0.836, 8.948], [7.677, 0.293, 5.877], [6.146, 0.677, 6.31], [7.142, 9.56, 10.081], [8.473, 6.285, 12.277], [4.015, 6.465, 10.314], [1.702, 9.262, 15.124], [7.079, 5.138, 5.982], [6.263, 7.592, 11.621], [1.261, 4.443, 6.29], [2.227, 4.748, 10.513], [0.442, 7.311, 6.231], [2.721, 0.965, 10.12], [1.574, 8.473, 6.497], [0.241, 3.421, 5.489], [9.214, 2.897, 5.805], [6.404, 4.844, 11.326], [8.537, 1.519, 5.146], [8.112, 7.9, 5.812], [5.745, 7.101, 8.571], [7.882, 7.853, 7.433], [10.353, 6.924, 7.682], [0.262, 3.172, 10.206], [8.985, 10.283, 11.839], [0.057, 7.472, 9.197], [8.714, 9.915, 10.292], [7.196, 6.277, 11.311], [0.092, 6.01, 10.057], [7.291, 6.694, 8.422], [4.309, 4.074, 6.719], [4.52, 9.421, 10.565], [5.999, 9.168, 11.17], [3.362, 9.729, 8.228], [4.557, 2.524, 7.031], [8.149, 4.062, 5.421], [8.451, 0.153, 7.294], [8.473, 1.536, 8.163], [9.539, 8.573, 9.809], [3.868, 0.015, 9.547], [7.405, 5.312, 7.574], [1.473, 8.245, 9.172], [3.285, 7.091, 7.794], [7.002, 2.208, 8.233], [9.685, 7.836, 5.378], [0.622, 3.06, 13.92], [6.536, 3.456, 12.217], [7.898, 6.46, 9.858], [1.836, 6.932, 11.988], [7.518, 2.244, 11.778], [10.295, 2.755, 16.982], [4.392, 5.382, 14.238], [9.121, 0.837, 9.528], [2.201, 2.856, 13.635], [4.376, 4.826, 8.153], [2.981, 5.892, 11.417], [5.841, 6.266, 14.12], [3.711, 5.344, 12.771], [0.896, 4.48, 9.572], [0.984, 4.418, 7.91], [4.743, 3.861, 14.688], [3.149, 10.319, 17.365], [9.368, 2.627, 7.403], [6.145, 9.996, 12.558], [7.318, 6.586, 5.248], [1.026, 5.926, 5.652], [5.529, 4.662, 5.793], [1.701, 10.06, 19.878], [3.818, 6.464, 22.032], [6.306, 1.218, 23.791], [3.818, 9.964, 22.033], [6.119, 3.013, 19.664], [6.348, 6.464, 21.834], [1.101, 6.46, 21.855], [2.481, 4.903, 19.714], [6.305, 4.716, 23.788], [3.506, 1.21, 23.851], [5.077, 4.702, 20.237], [8.745, 8.212, 23.854], [1.06, 4.711, 23.811], [6.306, 8.221, 23.784], [9.075, 2.957, 22.039], [5.124, 2.678, 12.464], [6.326, 10.15, 19.615], [5.586, 8.616, 14.15], [5.651, 8.271, 20.059], [7.453, 4.594, 19.573], [4.997, 8.171, 16.044], [6.347, 9.971, 21.83], [2.357, 6.461, 23.434], [7.629, 1.557, 19.666], [1.646, 6.691, 19.819], [3.922, 1.846, 13.832], [10.193, 1.209, 22.334], [2.119, 9.002, 13.179], [7.598, 9.962, 23.419], [2.709, 8.345, 19.978], [1.102, 9.962, 21.853], [9.502, 1.351, 17.343], [6.773, 4.579, 16.183], [2.357, 2.96, 23.434], [10.434, 7.785, 13.653], [10.19, 4.709, 22.337], [10.366, 4.477, 20.203], [7.598, 6.462, 23.421], [2.357, 9.961, 23.435], [9.075, 9.96, 22.037], [0.031, 8.278, 20.227], [0.205, 6.499, 18.368], [6.35, 2.96, 21.831], [1.633, 3.131, 19.819], [9.257, 3.956, 17.235], [6.836, 1.871, 15.039], [7.598, 2.958, 23.42], [3.505, 8.211, 23.85], [4.936, 4.714, 22.315], [10.44, 6.194, 12.427], [9.176, 5.13, 18.761], [1.102, 2.956, 21.852], [3.821, 2.963, 22.035], [9.576, 8.228, 18.35], [6.136, 6.332, 19.541], [3.919, 8.199, 13.229], [4.936, 8.215, 22.313], [4.938, 1.214, 22.314], [5.786, 2.869, 17.773], [1.061, 8.213, 23.811], [8.744, 4.708, 23.852], [4.953, 6.339, 17.943], [10.191, 8.212, 22.336], [5.86, 10.4, 17.706], [5.187, 1.194, 20.212], [2.672, 7.555, 17.31], [1.062, 1.213, 23.811], [8.748, 1.208, 23.853], [10.42, 1.054, 20.092], [9.075, 6.461, 22.042], [3.504, 4.713, 23.849], [4.283, 1.928, 15.973], [1.037, 9.697, 11.629], [4.829, 10.396, 14.811], [9.076, 0.917, 18.977], [8.365, 9.775, 18.982], [8.042, 6.92, 18.731], [7.403, 4.012, 13.522], [0.272, 2.784, 15.463], [4.641, 0.256, 16.544], [7.272, 5.286, 14.696], [8.647, 6.249, 15.051], [7.731, 8.929, 14.352], [10.253, 1.922, 13.13], [9.618, 8.428, 16.385], [1.035, 2.912, 17.977], [2.822, 0.392, 13.01], [0.814, 9.513, 18.052], [0.957, 1.188, 11.306], [3.618, 6.032, 15.493], [0.248, 4.572, 13.414], [5.852, 3.036, 16.029], [7.955, 0.935, 13.39], [9.092, 7.948, 14.827], [2.006, 9.119, 16.793], [2.522, 1.328, 19.928]]}, "structure_after_r2SCAN": {"cell_angstrom": [10.5, 10.5, 29.0], "elements": "Si Si Si O O Si O Si O O O O O Si O Si O Si O O O Si O O Si O O O O O Si Si Si O Si Si O Si O O O O Si O Si O O O O O Si Si O O O Si Si O O O Si O O Si O O O O O O O O Hf O O O Hf O O O O O O O O O O O Hf Hf O O O O Hf O Hf Hf Hf Hf Hf O O O O Hf O Hf O Hf Hf O O O O Hf O O Hf O Hf Hf Hf O O Hf Hf O Hf Hf O O O O Hf O O O O O O O O O O O Ge O O O O Ge Ge O O O O O O O Ce O O Ge Ce Ge Ge O", "tags": "100000100111101010100010000011111100110000011010001111111110111101101000122212212212222111111221112121211212122211211122211221112212212111221221111111111111111111111111", "positions_angstrom": [[4.154, 7.102, 16.67], [4.351, 6.326, 8.729], [2.448, 8.462, 7.88], [2.838, 4.144, 6.04], [7.627, 9.33, 5.182], [5.653, 1.527, 7.629], [5.12, 0.824, 8.94], [7.677, 0.293, 5.877], [6.146, 0.677, 6.31], [7.152, 9.587, 10.032], [8.443, 6.323, 12.282], [4.011, 6.488, 10.303], [1.733, 9.269, 15.049], [7.079, 5.138, 5.982], [6.261, 7.646, 11.59], [1.261, 4.443, 6.29], [2.22, 4.772, 10.49], [0.442, 7.311, 6.231], [2.74, 1.028, 10.079], [1.574, 8.473, 6.497], [0.241, 3.421, 5.489], [9.214, 2.897, 5.805], [6.39, 4.896, 11.276], [8.537, 1.519, 5.146], [8.112, 7.9, 5.812], [5.745, 7.101, 8.571], [7.882, 7.853, 7.433], [10.353, 6.924, 7.682], [0.253, 3.191, 10.191], [8.975, 10.304, 11.826], [0.054, 7.485, 9.188], [8.721, 9.932, 10.28], [7.186, 6.324, 11.293], [0.081, 6.024, 10.046], [7.291, 6.694, 8.422], [4.309, 4.074, 6.719], [4.508, 9.446, 10.548], [6.001, 9.215, 11.117], [3.362, 9.729, 8.228], [4.557, 2.524, 7.031], [8.149, 4.062, 5.421], [8.451, 0.153, 7.294], [8.473, 1.536, 8.163], [9.544, 8.586, 9.808], [3.86, 0.039, 9.53], [7.405, 5.312, 7.574], [1.472, 8.247, 9.166], [3.285, 7.091, 7.794], [7.002, 2.208, 8.233], [9.685, 7.836, 5.378], [0.648, 3.118, 13.821], [6.562, 3.498, 12.136], [7.915, 6.49, 9.852], [1.833, 6.968, 11.943], [7.552, 2.3, 11.671], [10.369, 2.952, 16.887], [4.418, 5.443, 14.186], [9.143, 0.844, 9.514], [2.205, 2.861, 13.467], [4.376, 4.826, 8.153], [2.972, 5.919, 11.395], [5.871, 6.309, 14.046], [3.703, 5.378, 12.74], [0.885, 4.5, 9.564], [0.984, 4.418, 7.91], [4.756, 3.911, 14.595], [3.207, 10.385, 17.252], [9.368, 2.627, 7.403], [6.161, 10.061, 12.488], [7.318, 6.586, 5.248], [1.026, 5.926, 5.652], [5.529, 4.662, 5.793], [1.758, 10.281, 19.761], [3.898, 6.699, 21.92], [6.386, 1.453, 23.68], [3.898, 10.198, 21.922], [6.161, 3.237, 19.554], [6.428, 6.699, 21.723], [1.181, 6.695, 21.744], [2.552, 5.134, 19.616], [6.385, 4.95, 23.677], [3.586, 1.445, 23.74], [5.153, 4.931, 20.135], [8.825, 8.447, 23.743], [1.14, 4.946, 23.7], [6.385, 8.455, 23.673], [9.155, 3.192, 21.928], [5.172, 2.69, 12.39], [6.388, 10.366, 19.508], [5.607, 8.648, 14.058], [5.718, 8.494, 19.957], [7.517, 4.79, 19.425], [4.979, 8.294, 15.949], [6.427, 10.206, 21.719], [2.437, 6.696, 23.323], [7.689, 1.807, 19.523], [1.696, 6.912, 19.694], [3.944, 1.867, 13.74], [10.273, 1.444, 22.223], [2.142, 9.024, 13.112], [7.678, 10.197, 23.308], [2.758, 8.569, 19.867], [1.182, 10.197, 21.742], [9.589, 1.547, 17.249], [6.798, 4.623, 16.084], [2.437, 3.194, 23.323], [10.43, 7.835, 13.583], [10.27, 4.944, 22.226], [10.433, 4.708, 20.086], [7.678, 6.697, 23.31], [2.437, 10.196, 23.324], [9.154, 10.195, 21.926], [0.086, 8.498, 20.118], [0.242, 6.716, 18.253], [6.43, 3.195, 21.72], [1.715, 3.362, 19.718], [9.318, 4.147, 17.102], [6.837, 1.933, 15.009], [7.678, 3.193, 23.309], [3.585, 8.446, 23.739], [5.016, 4.948, 22.204], [10.426, 6.254, 12.366], [9.245, 5.321, 18.63], [1.182, 3.19, 21.741], [3.901, 3.197, 21.924], [9.605, 8.43, 18.259], [6.221, 6.551, 19.454], [3.937, 8.217, 13.161], [5.015, 8.45, 22.202], [5.018, 1.448, 22.203], [5.706, 3.026, 17.691], [1.141, 8.448, 23.7], [8.824, 4.943, 23.741], [5.045, 6.496, 17.855], [10.271, 8.446, 22.225], [5.928, 10.548, 17.589], [5.264, 1.408, 20.107], [2.699, 7.63, 17.262], [1.142, 1.448, 23.7], [8.828, 1.443, 23.742], [10.478, 1.277, 19.987], [9.155, 6.696, 21.931], [3.584, 4.948, 23.738], [4.279, 1.974, 15.864], [1.022, 9.732, 11.579], [4.885, 10.464, 14.689], [9.136, 1.135, 18.878], [8.424, 9.998, 18.9], [8.094, 7.117, 18.627], [7.437, 4.038, 13.44], [0.38, 2.925, 15.384], [4.691, 0.309, 16.426], [7.316, 5.326, 14.61], [8.675, 6.302, 15.01], [7.717, 8.939, 14.26], [10.229, 1.977, 13.095], [9.611, 8.586, 16.283], [1.096, 3.157, 17.884], [2.841, 0.401, 12.949], [0.853, 9.683, 17.935], [0.955, 1.222, 11.267], [3.67, 6.093, 15.456], [0.274, 4.62, 13.294], [5.825, 3.114, 15.952], [7.943, 1.02, 13.33], [9.097, 8.004, 14.759], [2.043, 9.195, 16.721], [2.586, 1.549, 19.797]]}, "run_times": ["melt and quench of 2 cells with the learned potential PET-MAD, 64 runs (168 atoms): 2,099 to 6,248 s each on 4 vCPUs (AMD EPYC, Intel Xeon).", "r²SCAN relaxation, 127 runs (168 atoms): 336 to 10,335 s each on 16 vCPUs (AMD EPYC, Intel Xeon).", "HSE06 single point, 4 runs (168 atoms): 605 to 1,280 s each on 16 vCPUs (AMD EPYC, Intel Xeon)."]}